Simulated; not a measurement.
{"material": "amorphous SiO₂/largely crystalline HfO₂ with an oxide layer of 75% Li and 25% Y", "family": "dipole layers between amorphous silica and largely crystalline hafnia", "design": {"dopant": "Y", "codopant": "Li", "share": 75}, "added_cations_1e14_per_cm2": {"Li": 5.44, "Y": 1.81}, "method": "Learned potentials made this structure. NEP89 quenched the two films, and PET-MAD relaxed them, and then, with every mass set to 25 u, melted the middle of the stack at 5000 K, held it at 3200 K for 4.5 ps, cooled it to 1400 K in 9 ps and then to 100 K, and relaxed it. r²SCAN at 500 eV (PAW, Γ point, dipole correction) then relaxed it for up to 12 steps, towards 0.12 eV/Å. Atoms tagged 0 stayed where the potentials put them, and those tagged 2 moved as one body. The undoped stacks' and crystalline oxides' values were calculated beforehand in the DFT code, with the same PAW files. A threshold shift is the vacuum step of a blank, which is the same stack with a layer of HfO₂, less this stack's.", "check_against_measurements": "This method missed its check: for six elements, differences between mean shifts were 0.32 V off, where 0.25 was allowed and predicting no change gives 0.44. That supports a large change's direction, and not its size. The other quantities are unchecked. No measured shift was compared for Li. Measured with Y alone, in other stacks: −0.14 V for 0.1 nm of its oxide, and −0.22 V for 0.7 nm (Zheng et al., IEEE Transactions on Electron Devices, 2022).", "limits": "There is no silicon channel, gate metal or fixed charge, and the layer was put at the interface by hand. The potentials have no explicit long-range electrostatics. PET-MAD's energies favour large dipoles more than r²SCAN's do, so it probably exaggerates differences between layers. The slab's free faces can set its gap. The melt's height is fixed by an assumed volume for each oxide, which the added thickness mostly repeats.", "note": "This is one small glass. Its step scatters from glass to glass by 0.6 to 1.2 V, depending on the layer, so only the mean of many is a prediction. A state's shares are as the DFT code divides it among the atoms, and another division would give other shares.", "zero_of_the_shifts": "The blank only adds HfO₂ to HfO₂, which should shift nothing, yet its vacuum step lies 0.26 ± 0.05 V from that of the stack with no layer, for an unknown cause. So the zero of these shifts is unsure by about that much, and those from the blank were mostly more negative than the measured ones.", "threshold_shift_of_all_cells_V": {"mean": -0.751, "standard_error": 0.082, "cells": 127, "mean_from_the_stack_with_no_layer": -0.49}, "r2SCAN": {"vacuum_step_hafnia_less_silica_eV": 0.19, "slab_gap_eV": 3.865, "highest_filled_state_shares": {"O": 0.95, "Si": 0.0, "Hf": 0.05, "Li": 0.0, "Y": 0.0}, "lowest_empty_state_shares": {"O": 0.65, "Si": 0.29, "Hf": 0.01, "Li": 0.05, "Y": 0.0}, "threshold_shift_V": -2.114, "largest_force_left_eV_per_angstrom": 0.108, "dopants": {"Li": {"effective_coordination_number": 2.81, "oxygen_bond_angstrom": 1.931, "share_of_its_oxygens_on_Si": 0.61, "share_of_its_oxygens_on_Hf": 0.56}, "Y": {"effective_coordination_number": 5.31, "oxygen_bond_angstrom": 2.261, "share_of_its_oxygens_on_Si": 0.09, "share_of_its_oxygens_on_Hf": 0.91}}, "Si_O_Si_bridges": 43, "oxygens_on_one_Si": 11, "O_O_bonds": 0}, "structure_from_the_learned_potentials": {"cell_angstrom": [10.5, 10.5, 28.0], "elements": "O O O O O Si O Si O O O O Si O Si O Si O Si O O O O Si O Si Si Si O Si O O O Si O Si Si O Si Si O O Si O O Si O Si O O O O O O O Si Si O O O O Si O O O O O O Si O O Si O O O O Hf O Hf Hf Hf Hf O O O O O O O Hf O O O O O O Hf O Hf Hf O O O O O O Hf O O O O Hf O Hf O O O Hf O Hf O O O O Hf O O O O O Hf Hf Hf O O Hf Hf O O Hf O Hf Hf Hf Li O O Li O Li O O Y Y O Li Li Li", "tags": "11101000101010011001111111101001000111111101001000110011101000000100001011211122222121222121112122121111212211212121222222112212221211111211211211111111111111", "positions_angstrom": [[4.642, 1.254, 10.593], [2.64, 7.653, 9.88], [6.434, 5.352, 11.206], [7.817, 4.798, 8.029], [1.306, 3.43, 12.341], [1.522, 1.25, 6.279], [5.402, 3.393, 7.772], [4.64, 0.647, 6.41], [8.257, 10.354, 11.452], [2.52, 8.545, 5.459], [4.14, 4.683, 9.807], [1.077, 5.396, 6.759], [4.944, 0.002, 9.53], [9.558, 6.74, 7.991], [8.636, 4.002, 6.873], [9.136, 1.241, 9.264], [4.424, 6.963, 16.093], [3.071, 0.876, 6.165], [10.462, 2.067, 8.632], [7.039, 2.181, 10.81], [4.11, 6.451, 11.739], [7.692, 6.984, 9.738], [9.893, 1.694, 11.975], [0.96, 3.801, 13.891], [1.912, 0.879, 11.788], [3.68, 7.96, 11.103], [7.824, 0.879, 10.215], [1.106, 8.886, 6.176], [8.463, 6.462, 16.435], [4.436, 5.568, 5.777], [0.708, 10.421, 5.716], [0.868, 2.499, 9.941], [4.964, 9.688, 5.776], [10.241, 6.297, 6.571], [1.336, 2.779, 5.673], [9.418, 0.239, 12.535], [4.879, 5.018, 11.218], [3.187, 10.179, 9.332], [5.612, 2.09, 11.683], [1.718, 9.954, 12.702], [2.031, 4.975, 14.229], [9.03, 5.157, 10.403], [2.011, 4.146, 6.305], [2.745, 8.758, 12.181], [1.316, 8.785, 7.803], [4.153, 4.334, 8.257], [5.834, 1.284, 13.027], [5.995, 3.208, 6.248], [0.04, 7.7, 5.793], [4.352, 5.691, 7.398], [4.604, 3.252, 15.372], [0.134, 9.664, 12.379], [7.597, 3.036, 6.142], [9.241, 5.176, 5.904], [4.949, 8.898, 10.575], [0.854, 2.132, 11.538], [7.862, 6.098, 11.176], [9.753, 3.099, 7.614], [9.905, 3.892, 14.259], [5.626, 4.54, 5.383], [3.855, 8.33, 7.698], [4.02, 8.399, 6.068], [4.667, 7.1, 5.332], [5.421, 1.825, 5.644], [1.115, 1.322, 7.824], [6.674, 10.392, 9.558], [2.792, 3.655, 7.659], [5.012, 0.698, 7.994], [2.661, 8.774, 8.72], [3.067, 4.83, 5.263], [4.857, 3.554, 11.952], [8.626, 5.834, 8.959], [6.955, 4.495, 17.474], [5.891, 6.544, 15.534], [2.208, 2.003, 22.735], [3.864, 0.691, 16.682], [3.925, 1.357, 18.503], [7.242, 0.044, 16.603], [7.458, 8.401, 22.308], [2.206, 5.814, 21.213], [0.457, 8.402, 22.311], [0.458, 3.15, 22.31], [7.458, 6.928, 20.92], [7.307, 5.043, 14.095], [0.457, 9.652, 20.726], [4.702, 9.846, 14.597], [0.458, 1.679, 20.921], [5.709, 7.256, 22.734], [0.458, 4.402, 20.728], [7.892, 6.93, 14.479], [9.205, 9.695, 22.682], [1.453, 9.009, 17.072], [2.239, 5.56, 19.157], [1.094, 5.242, 16.775], [9.206, 2.003, 22.734], [8.218, 6.983, 12.416], [3.958, 8.401, 22.312], [7.456, 1.678, 20.92], [6.337, 4.351, 15.599], [5.707, 5.814, 21.212], [7.478, 2.628, 15.55], [5.038, 2.997, 18.616], [5.59, 5.927, 19.128], [9.736, 7.987, 14.873], [2.207, 7.254, 22.737], [10.16, 0.679, 16.394], [5.706, 0.565, 21.21], [9.207, 7.254, 22.736], [5.68, 0.385, 19.051], [9.322, 8.954, 17.525], [3.955, 4.4, 20.729], [0.347, 10.358, 18.096], [7.457, 9.652, 20.724], [9.466, 2.494, 15.693], [3.955, 9.651, 20.727], [4.294, 8.184, 17.131], [2.205, 9.696, 22.685], [2.207, 0.566, 21.211], [0.458, 6.929, 20.921], [9.207, 0.566, 21.209], [5.707, 2.005, 22.735], [5.707, 4.446, 22.687], [6.854, 8.077, 18.394], [9.463, 5.759, 18.944], [7.457, 3.15, 22.311], [3.958, 1.678, 20.922], [1.91, 10.077, 14.264], [3.957, 6.927, 20.924], [7.455, 4.401, 20.727], [2.204, 4.445, 22.687], [7.59, 6.221, 18.204], [9.208, 5.815, 21.212], [7.464, 9.914, 18.505], [1.418, 2.667, 15.021], [9.883, 3.161, 17.488], [2.73, 3.93, 15.925], [4.043, 4.717, 18.685], [9.207, 4.444, 22.684], [2.081, 0.651, 19.031], [8.785, 9.68, 15.541], [5.708, 9.696, 22.684], [0.558, 4.403, 18.485], [3.179, 9.434, 15.725], [3.957, 3.15, 22.312], [2.763, 1.341, 10.007], [3.302, 7.417, 15.005], [9.142, 0.47, 19.111], [4.93, 8.023, 18.877], [3.98, 5.478, 16.738], [6.928, 3.271, 18.993], [9.009, 0.574, 14.054], [2.559, 3.248, 17.86], [5.652, 1.128, 15.268], [0.11, 7.229, 16.682], [7.306, 8.836, 14.433], [2.787, 6.51, 13.53], [5.984, 9.657, 13.303], [6.962, 8.642, 10.251]]}, "structure_after_r2SCAN": {"cell_angstrom": [10.5, 10.5, 28.0], "elements": "O O O O O Si O Si O O O O Si O Si O Si O Si O O O O Si O Si Si Si O Si O O O Si O Si Si O Si Si O O Si O O Si O Si O O O O O O O Si Si O O O O Si O O O O O O Si O O Si O O O O Hf O Hf Hf Hf Hf O O O O O O O Hf O O O O O O Hf O Hf Hf O O O O O O Hf O O O O Hf O Hf O O O Hf O Hf O O O O Hf O O O O O Hf Hf Hf O O Hf Hf O O Hf O Hf Hf Hf Li O O Li O Li O O Y Y O Li Li Li", "tags": "11101000101010011001111111101001000111111101001000110011101000000100001011211122222121222121112122121111212211212121222222112212221211111211211211111111111111", "positions_angstrom": [[4.667, 1.269, 10.586], [2.65, 7.665, 9.886], [6.444, 5.388, 11.19], [7.817, 4.798, 8.029], [1.331, 3.558, 12.284], [1.522, 1.25, 6.279], [5.402, 3.393, 7.772], [4.64, 0.647, 6.41], [8.302, 10.414, 11.442], [2.52, 8.545, 5.459], [4.148, 4.706, 9.799], [1.077, 5.396, 6.759], [4.964, 0.005, 9.538], [9.558, 6.74, 7.991], [8.636, 4.002, 6.873], [9.152, 1.234, 9.242], [4.46, 7.125, 16.05], [3.071, 0.876, 6.165], [10.462, 2.067, 8.632], [7.055, 2.228, 10.757], [4.137, 6.5, 11.715], [7.671, 6.989, 9.693], [9.934, 1.778, 11.919], [0.993, 3.965, 13.834], [1.968, 1.001, 11.755], [3.707, 8.004, 11.088], [7.839, 0.911, 10.203], [1.106, 8.886, 6.176], [8.5, 6.636, 16.395], [4.436, 5.568, 5.777], [0.708, 10.421, 5.716], [0.881, 2.566, 9.9], [4.964, 9.688, 5.776], [10.241, 6.297, 6.571], [1.336, 2.779, 5.673], [9.481, 0.324, 12.5], [4.892, 5.053, 11.21], [3.192, 10.181, 9.326], [5.645, 2.13, 11.655], [1.782, 10.069, 12.662], [2.076, 5.122, 14.164], [9.037, 5.206, 10.418], [2.011, 4.146, 6.305], [2.797, 8.855, 12.144], [1.316, 8.785, 7.803], [4.153, 4.334, 8.257], [5.906, 1.347, 12.999], [5.995, 3.208, 6.248], [0.04, 7.7, 5.793], [4.352, 5.691, 7.398], [4.648, 3.423, 15.333], [0.206, 9.762, 12.311], [7.597, 3.036, 6.142], [9.241, 5.176, 5.904], [4.977, 8.926, 10.528], [0.893, 2.242, 11.507], [7.859, 6.157, 11.168], [9.753, 3.099, 7.614], [9.938, 4.079, 14.192], [5.626, 4.54, 5.383], [3.855, 8.33, 7.698], [4.02, 8.399, 6.068], [4.667, 7.1, 5.332], [5.421, 1.825, 5.644], [1.115, 1.322, 7.824], [6.699, 10.414, 9.554], [2.792, 3.655, 7.659], [5.012, 0.698, 7.994], [2.661, 8.774, 8.72], [3.067, 4.83, 5.263], [4.875, 3.583, 11.925], [8.626, 5.834, 8.959], [6.986, 4.669, 17.43], [5.932, 6.701, 15.513], [2.237, 2.188, 22.685], [3.907, 0.862, 16.654], [3.957, 1.541, 18.474], [7.287, 0.215, 16.561], [7.486, 8.585, 22.258], [2.235, 5.999, 21.163], [0.486, 8.586, 22.261], [0.486, 3.335, 22.26], [7.487, 7.112, 20.87], [7.32, 5.217, 14.021], [0.486, 9.837, 20.676], [4.755, 10.001, 14.592], [0.487, 1.864, 20.871], [5.737, 7.44, 22.684], [0.487, 4.587, 20.678], [7.933, 7.086, 14.446], [9.234, 9.879, 22.632], [1.493, 9.186, 17.02], [2.264, 5.741, 19.101], [1.13, 5.403, 16.721], [9.235, 2.188, 22.684], [8.191, 7.148, 12.336], [3.987, 8.585, 22.262], [7.485, 1.863, 20.87], [6.392, 4.494, 15.552], [5.735, 5.999, 21.162], [7.545, 2.798, 15.497], [5.066, 3.18, 18.573], [5.614, 6.117, 19.069], [9.788, 8.14, 14.838], [2.236, 7.439, 22.687], [10.201, 0.846, 16.36], [5.735, 0.75, 21.16], [9.236, 7.438, 22.686], [5.713, 0.568, 18.996], [9.374, 9.124, 17.494], [3.984, 4.585, 20.679], [0.383, 10.53, 18.075], [7.486, 9.836, 20.675], [9.541, 2.661, 15.646], [3.984, 9.835, 20.677], [4.326, 8.342, 17.095], [2.234, 9.88, 22.635], [2.235, 0.75, 21.161], [0.486, 7.113, 20.871], [9.236, 0.75, 21.159], [5.736, 2.189, 22.685], [5.735, 4.631, 22.637], [6.905, 8.255, 18.334], [9.505, 5.941, 18.888], [7.486, 3.335, 22.261], [3.986, 1.863, 20.872], [1.972, 10.23, 14.215], [3.986, 7.112, 20.874], [7.484, 4.586, 20.677], [2.233, 4.63, 22.638], [7.623, 6.392, 18.16], [9.236, 5.999, 21.162], [7.492, 10.093, 18.47], [1.427, 2.825, 14.966], [9.937, 3.348, 17.422], [2.758, 4.089, 15.893], [4.077, 4.904, 18.641], [9.235, 4.628, 22.634], [2.106, 0.842, 18.984], [8.832, 9.833, 15.529], [5.736, 9.881, 22.634], [0.598, 4.586, 18.451], [3.224, 9.607, 15.717], [3.986, 3.334, 22.262], [2.796, 1.354, 10.004], [3.351, 7.592, 14.955], [9.174, 0.657, 19.057], [4.979, 8.192, 18.839], [3.981, 5.652, 16.685], [6.949, 3.449, 18.954], [9.093, 0.681, 14.011], [2.591, 3.422, 17.813], [5.705, 1.279, 15.261], [0.163, 7.396, 16.66], [7.36, 8.987, 14.4], [2.75, 6.698, 13.517], [6.029, 9.796, 13.317], [7.043, 8.682, 10.312]]}, "run_times": ["melt and quench of 2 cells with the learned potential PET-MAD, 64 runs (158 atoms): 1,985 to 5,179 s each on 4 vCPUs (AMD EPYC, Intel Xeon).", "r²SCAN relaxation, 127 runs (158 atoms): 90 to 595 s each on 16 vCPUs (AMD EPYC, Intel Xeon).", "HSE06 single point, 4 runs (158 atoms): 403 to 1,016 s each on 16 vCPUs (AMD EPYC, Intel Xeon)."]}